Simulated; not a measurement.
{"formula": "LaTaO4", "space_group": "Cmc2_1", "property": "point defect", "of": {"defect": "F on O's site", "site": ["O", "4a", 0, 0.3367, 0.7804]}, "method": {"name": "HSE06 supercell at one k-point, with the atoms relaxed from where r²SCAN left them after a search in PBEsol, and corrected for its size, with r²SCAN's changes of energy in a larger supercell of 120 atoms", "program": "VASP 6.6.1, with our DFT code for the band gap and the permittivities, and pydefect 0.10.1 for the correction", "known_error": "Twenty donors' levels were 0.13 eV from measured ones on average, but the eight deeper than 0.1 eV were 0.3 off and the worst 1.2; those tests had no larger supercell and no relaxation in the hybrid."}, "notes": ["Only the nearest neighbours are listed, so longer bonds may be left out. An element's sites are numbered in the order in which the structure lists them.", "In such a compound of Ta, HSE06's gap may be too wide as well as too narrow, and the levels' depths err with it.", "The remaining notes are on the crystal's structure and ground state.", "In a wide-gap oxide of Ti, V, Nb, Ta, Mo or W, the gap in r²SCAN is typically 0 to 15% below the measured edge of absorption, by our tests."], "caution": "Some of these results are doubtful; see the notes after them.", "structure": {"cell": {"a": 3.952, "b": 14.707, "c": 5.649}, "sites": [["La", "4a", 0, 0.1712, 0], ["Ta", "4a", 0, 0.4148, 0.0473], ["O", "4a", 0, 0.0865, 0.5801], ["O", "4a", 0, 0.301, 0.2536], ["O", "4a", 0, 0.3367, 0.7804], ["O", "4a", 0, 0.4692, 0.3901]], "relaxed_in": "r²SCAN", "starting_structure": "a measured one from the Crystallography Open Database"}, "values": {"host_band_gap_eV": 4.96, "stable_charges": [1, 0], "further_charges_may_be_stable": true, "transition_levels": [{"charges": "+1/0", "above_valence_band_eV": null, "below_conduction_band_eV": null}]}, "ground_state": {"method": "r²SCAN", "program": "our DFT code", "energy_above_hull_meV_per_atom": 0, "magnetic_order": "none"}, "notes_on_the_results": {"notes": ["The perfect crystal gains by a distortion that a defect or a carrier set off in another calculation, so it is probably unstable at 0 K, and these numbers are for the undistorted form.", "Charges from +1 to −1 were calculated, in a supercell of 60 atoms whose images lie 9.5 Å apart. There, at one mean-value k-point, away from Γ, VASP relaxed 23 defect structures with PBEsol, and then, with r²SCAN, the best at each charge that the defect held. A relaxation stops, often at its first step in the second functional, once it is predicted to gain under 4 meV more in the first or 8 meV in the second, and that gain is counted. One that runs out of steps may have up to 50 meV left. The size correction (after Kumagai and Oba) uses a static permittivity of 27 to 67 by axis. Each of three sites of O had its own search through the charges. The numbers here are for the site O3, on which the defect costs least in r²SCAN, to within 0.05 eV, at a charge of 0. Of the four sites that O has, only three were calculated.", "VASP then relaxed the perfect cell and two of the defect's structures in HSE06, on the same lattice. The perfect cell's atoms moved by up to 0.02 Å, which gained 0.05 eV, and the defect's structures were given the same moves beforehand. The valence-band top is the perfect cell's highest level, moved by r²SCAN's step from its k-point to the true top. The gap of 4.96 eV is HSE06's by our DFT code on r²SCAN's structure, plus the 0.05 eV by which relaxing widened it at the cell's k-point. These values leave out spin–orbit coupling, which narrows the ground state's gap by 0.05 eV.", "A carrier is widely spread in the hybrid. In so small a cell its exchange with itself and the size correction then make its level too deep, so that isn't settled.", "With r²SCAN, VASP also relaxed the states that are stable or nearly so in a larger supercell, of 120 atoms whose images lie 12.3 Å apart, and corrected them likewise. That changed their energies by −0.02 eV at +1 and −0.04 eV at 0. HSE06 wasn't run in that cell, and its energies at those charges are given the same changes.", "As the Fermi level rises through the gap, the defect's charge goes from +1 to 0. (+1/0) isn't settled, and came out 4.57 eV above the valence-band top and 0.39 eV below the conduction-band bottom. No negative state was found to be stable in the gap (but no starting structure put a second electron into the first one's distortion).", "Counting from the valence-band top, the study from r²SCAN's energies, in HSE06's gap of 4.91 eV on r²SCAN's structure, has (+1/0) at 4.44 eV. That study's energy at a charge of 0 isn't plain r²SCAN's, whose self-interaction tends to spread a carrier. The trapped electron's energy is taken from its orbital, as calculated in the same structure without that carrier. Not all of that study's levels are settled.", "At a charge of +1, it has 1 Ta at 2.10 Å and 2 La at 2.57 Å, where O had 1 Ta at 1.89 Å and 2 La at 2.54 Å. At a charge of 0, with one unpaired electron and 44% of the atoms' spin on two Ta, it has 1 Ta at 2.11 Å and 2 La at 2.54 to 2.57 Å, where O had 1 Ta at 1.89 Å and 2 La at 2.54 Å.", "The defect's own relaxation in HSE06 gained 0.01 eV at +1 and 0.08 eV at 0. At a charge of 0 a carrier has a wide orbital, which in so small a cell gains up to 0.16 eV too much by exchange with itself, so it may be bound that much less. With self-interaction taken out, the study in r²SCAN traps an electron 0.47 eV from the conduction-band bottom, at a charge of 0. Methods can differ by half an eV or more on such a carrier, even on one structure.", "The following capture's numbers are only for information, and aren't settled, since its level isn't. At a charge of 0 the defect can capture a hole from the valence-band top, which frees 4.57 eV. The atoms then move, by 1.4 amu^½ Å in mass-weighted distance, and give 0.48 eV to phonons, so the emission peaks at 4.09 eV. Of that relaxation, 0.31 eV is the correction for the cell's size, mostly for the ions' polarisation beyond it. The motion and its forces are only those within the cell. By the forces that set off that motion, the phonons' mean energy is 80 meV, and so the Huang–Rhys factor is 6.0. That makes the band 0.46 eV wide at half its height in the cold, and 0.48 eV at 300 K. The two states' parabolas cross 8.7 eV up, which is the classical barrier to capture without light. Any error in HSE06's gap passes into these energies.", "At a charge of −1 the extra electrons spread widely from each of the search's usual starting structures that settled in PBEsol, whose conduction band lies too low. So three distorted starting structures were relaxed again at a k-point where that band lies 0.11 eV higher. None gave a settled structure with those electrons localised in the gap. A DX centre isn't ruled out.", "The levels on the other sites are only for information, and are from r²SCAN's energies in the first supercell, counted from HSE06's valence-band top. On O4 it costs 0.12 eV more in mid-gap, and has (+1/0) at 4.57 eV. On O1 it costs 0.15 eV more in mid-gap, and has (+1/0) shallow, about 0.01 eV from the conduction-band bottom by a hydrogen-like model.", "Another form of this crystal is 5 meV per atom lower, so this one may be unstable to a distortion that this supercell can't hold."]}, "run_times": {"this_property": ["Our DFT code, HSE06 single point with band energies (12 atoms, 36 k-points, bands at 6 k-points): 65 s on 16 vCPUs (AMD EPYC).", "Our DFT code, r²SCAN single point with band energies (12 atoms, 135 k-points, bands at 4 k-points): 10 s on 4 vCPUs (AMD EPYC).", "Our DFT code, r²SCAN DFPT Γ-point phonons, permittivity and Born charges with their ground state (12 atoms, 48 k-points, further k-points of its own for the field's response): 23 s on 16 vCPUs (AMD EPYC).", "pydefect, finite-size charge corrections, 35 runs: 2 to 5 s each on 4 vCPUs (AMD EPYC), summing to 96 s.", "Its runs, timed or not, include those on the perfect crystal, and the semilocal search for the defect's structures."]}}